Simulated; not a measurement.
{"formula": "ZrSe3", "space_group": "P2_1/m", "property": "the electronic permittivity and Born charges in a chosen functional, on the same structure", "method": {"name": "the electrons' response, starting from the crystal as relaxed in r²SCAN+rVV10", "program": "our DFT code", "settings": {"functional": "r2scan"}, "run_in": "r²SCAN", "as_run": ["Our DFT code calculated the response to a field by perturbation theory in r²SCAN, on the structure from r²SCAN+rVV10."], "by_quantity": ["birefringence: r²SCAN, on the structure from r²SCAN+rVV10, of the electrons alone, at long wavelengths; in size", "electronic permittivity: r²SCAN, on the structure from r²SCAN+rVV10", "refractive index: r²SCAN, on the structure from r²SCAN+rVV10, of the electrons alone, at long wavelengths"], "in_general": "Perturbation theory in the chosen functional, with no U, gives the electrons' response to a uniform field, with local fields and exchange and correlation. The structure and magnetic order stay the ground state's, so a difference between functionals is the electrons' alone. Against about 20 crystals' measurements, the mean permittivity in PBEsol was typically 10% high, in r²SCAN 4% high and in HSE06 2% off, more at narrow gaps. Our DFT code, or in a repeat VASP, gives the permittivity and the Born charges, and our own scripts impose the crystal's symmetry and the charges' sum rule, and take square roots for the indices."}, "notes": ["Our DFT code calculated the response to a field by perturbation theory in r²SCAN, on the structure from r²SCAN+rVV10."], "structure": {"cell": {"a": 5.438, "b": 3.762, "c": 9.494, "beta": 97.56}, "sites": [["Zr", "2e", 0.2144, 0.25, 0.3435], ["Se", "2e", 0.0446, 0.25, 0.8267], ["Se", "2e", 0.6141, 0.25, 0.8326], ["Se", "2e", 0.737, 0.25, 0.4456]], "relaxed_in": "r²SCAN+rVV10", "starting_structure": "a measured one from the Crystallography Open Database"}, "values": {"electronic_permittivity_in_r²SCAN": 9.3, "refractive_index_in_r²SCAN": 3.049, "birefringence_in_r²SCAN": 0.822}, "notes_on_the_results": {"notes": ["Electronic permittivity ε∞, with the ions held: 10.29 along b, and from 6.38 to 11.22 in the plane of a and c, with a mean of 9.30. Well below the gap and above the vibrations, the mean gives a refractive index of 3.049, and the birefringence is 0.822. Light that passes straight through the layers has indices of 3.208 and 3.349, which differ by 0.141.", "Born charges in e, as means over directions: Zr +3.37 (principal values +1.89, +2.59 and +5.62), Se1 −0.78 (principal values −1.54, −0.73 and −0.07), Se2 −0.70 (principal values −1.60, −0.62 and +0.11), Se3 −1.88 (principal values −2.48, −2.08 and −1.08)."]}, "run_times": {"this_calculation": ["Our DFT code, r²SCAN single point (8 atoms, 120 k-points): 46 s on 4 vCPUs (Intel Xeon).", "Our DFT code, r²SCAN DFPT permittivity and Born charges with their ground state (8 atoms, 120 k-points, 480-point k-mesh for the density and further k-points of its own for the field's response): 1.9 min on 16 vCPUs (AMD EPYC).", "Together these used 33 vCPU-minutes."]}}